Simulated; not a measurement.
{"formula": "NaCl3", "space_group": "Pnma", "property": "electric field gradients and quadrupole couplings", "method": {"name": "r²SCAN", "program": "dft", "known_error": "In our tests on 74 crystals, 83 quadrupole couplings of various elements lay typically 10% from the measured ones, and within 25% four times in five, though small ones can be far off."}, "notes": ["The gradients are for atoms at rest. Vzz is the tensor's principal value of largest size. A coupling is the size of eQVzz/h, for the isotope's tabulated quadrupole moment Q (Stone, IAEA, INDC(NDS)-0833, 2021). A site's number counts its element's sites in the structure's order.", "The remaining notes are on the crystal's structure and ground state.", "DFT overbinds the Cl₃⁻ ion. In our test of the free ion, Cl⁻ and Cl₂ bind by 1.07 eV in CCSD(T), but by 1.50 in r²SCAN and 1.29 in HSE06. So a crystal that holds it can seem more stable than it is, by about that difference for each ion. In our tests on three salts of Br₃⁻ and I₃⁻, which are measured from the solid halogens, r²SCAN and HSE06 differed by under 0.1 eV, against 0.6 to 0.7 for those of F₃⁻.", "The gap of a halide in r²SCAN is typically 25 to 35% too narrow, by our tests."], "caution": "The crystal's structure or ground state is in some doubt; see the notes after the results.", "values": {"sites": {"Na": {"Vzz_1e21_V_per_m2": 0.52, "asymmetry": 0.69, "isotope": "23Na", "quadrupole_coupling_size_MHz": 1.3, "highest_NQR_line_MHz": 0.699}, "Cl1": {"Vzz_1e21_V_per_m2": 55.2, "asymmetry": 0.01, "Vzz_axis": "towards a neighbouring Cl", "isotope": "35Cl", "quadrupole_coupling_size_MHz": 109, "highest_NQR_line_MHz": 54.6}, "Cl2": {"Vzz_1e21_V_per_m2": 13.5, "asymmetry": 0.19, "Vzz_axis": "towards a neighbouring Cl", "isotope": "35Cl", "quadrupole_coupling_size_MHz": 26.7, "highest_NQR_line_MHz": 13.4}, "Cl3": {"Vzz_1e21_V_per_m2": 39.8, "asymmetry": 0.08, "Vzz_axis": "towards a neighbouring Cl", "isotope": "35Cl", "quadrupole_coupling_size_MHz": 78.6, "highest_NQR_line_MHz": 39.3}}}, "structure": {"cell": {"a": 8.424, "b": 5.596, "c": 8.096}, "sites": [["Na", "4c", 0.1832, 0.25, 0.0594], ["Cl", "4c", 0.1219, 0.25, 0.552], ["Cl", "4c", 0.3592, 0.25, 0.363], ["Cl", "4c", 0.417, 0.25, 0.7919]], "relaxed_in": "r²SCAN", "starting_structure": "a calculated one from the Open Quantum Materials Database"}, "ground_state": {"method": "r²SCAN", "program": "dft", "energy_above_hull_meV_per_atom": 72, "magnetic_order": "none"}, "notes_on_the_results": {"notes": ["By Löwdin's projections, Cl1's p orbital along the axis of Vzz holds 1.09 electrons, and the two across it 1.97 each on average; Cl2's p orbital along the axis of Vzz holds 1.68 electrons, and the two across it 1.95 each on average; Cl3's p orbital along the axis of Vzz holds 1.27 electrons, and the two across it 1.97 each on average. These counts move charge from anions to cations, so they compare only between sites with like neighbours, and to about 0.03 electron. In our tests such counts followed large changes of a gradient, but not always those of about 10%.", "The remaining notes are on the crystal's structure and ground state.", "Another structure of this formula, one from OQMD in space group R-3m, lies 13 meV per atom below the crystal."]}, "run_times": {"this_property": ["r²SCAN single point with electric field gradients (16 atoms, 120 k-points): 13 s on 4 vCPUs (AMD EPYC).", "r²SCAN single point (16 atoms, 120 k-points): 19 s on 4 vCPUs (AMD EPYC).", "Together these used 2.1 vCPU-minutes."]}}